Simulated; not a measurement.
{"material": "amorphous SiO₂/largely crystalline HfO₂ with an oxide layer of 75% Dy and 25% Ge", "family": "dipole layers between amorphous silica and largely crystalline hafnia", "design": {"dopant": "Ge", "codopant": "Dy", "share": 75}, "added_cations_1e14_per_cm2": {"Dy": 5.44, "Ge": 1.81}, "method": "Learned potentials made this structure. NEP89 quenched the two films, and PET-MAD relaxed them, and then, with every mass set to 25 u, melted the middle of the stack at 5000 K, held it at 3200 K for 4.5 ps, cooled it to 1400 K in 9 ps and then to 100 K, and relaxed it. r²SCAN in our DFT code at 500 eV (PAW, Γ point, dipole correction) then relaxed it for up to 12 steps, towards 0.12 eV/Å. Atoms tagged 0 stayed where the potentials put them, and those tagged 2 moved as one body. The undoped stacks' and crystalline oxides' values were calculated beforehand in our DFT code, with the same PAW files. A threshold shift is the vacuum step of a blank, which is the same stack with a layer of HfO₂, less this stack's. The learned potential is poor for open 4f shells, so it melted Y in place of Dy, and only the DFT relaxation tells the two apart. There Dy is trivalent, with its 4f electrons held in the core, so their levels are left out of the gap.", "check_against_measurements": "This method missed its check: for six elements, differences between mean shifts were 0.32 V off, where 0.25 was allowed and predicting no change gives 0.44. That supports a large change's direction, and not its size. The other quantities are unchecked. Measured with Dy alone, in other stacks: about −0.25 V from a 1 nm cap, of which an unknown share reached the interface (Van Elshocht et al., Journal of Vacuum Science and Technology B 27, 209, 2009). No measured shift was compared for Ge.", "limits": "There is no silicon channel, gate metal or fixed charge, and the layer was put at the interface by hand. The potentials have no explicit long-range electrostatics. PET-MAD's energies favour large dipoles more than r²SCAN's do, so it probably exaggerates differences between layers. The slab's free faces can set its gap. The melt's height is fixed by an assumed volume for each oxide, which the added thickness mostly repeats.", "note": "This is one small glass. Its step scatters from glass to glass by 0.6 to 1.2 V, depending on the layer, so only the mean of many is a prediction. A state's shares are as our DFT code divides it among the atoms, and another division would give other shares.", "caution": "Some of these results are doubtful; see the notes after them.", "zero_of_the_shifts": "The blank only adds HfO₂ to HfO₂, which should shift nothing, yet its vacuum step lies 0.26 ± 0.05 V from that of the stack with no layer, for an unknown cause. So the zero of these shifts is unsure by about that much, and those from the blank were mostly more negative than the measured ones.", "threshold_shift_of_all_cells_V": {"mean": -0.312, "standard_error": 0.073, "cells": 125, "mean_from_the_stack_with_no_layer": -0.043}, "r2SCAN": {"vacuum_step_hafnia_less_silica_eV": -1.35, "slab_gap_eV": 4.088, "highest_filled_state_shares": {"Si": 0.0, "O": 0.96, "Hf": 0.03, "Dy": 0.01, "Ge": 0.0}, "lowest_empty_state_shares": {"Si": 0.0, "O": 0.43, "Hf": 0.49, "Dy": 0.01, "Ge": 0.07}, "threshold_shift_V": -0.344, "largest_force_left_eV_per_angstrom": 0.092, "dopants": {"Dy": {"effective_coordination_number": 5.44, "oxygen_bond_angstrom": 2.266, "share_of_its_oxygens_on_Si": 0.48, "share_of_its_oxygens_on_Hf": 0.74}, "Ge": {"effective_coordination_number": 4.03, "oxygen_bond_angstrom": 1.784, "share_of_its_oxygens_on_Si": 0.25, "share_of_its_oxygens_on_Hf": 0.62}}, "Si_O_Si_bridges": 39, "oxygens_on_one_Si": 19, "O_O_bonds": 0}, "structure_from_the_learned_potentials": {"cell_angstrom": [10.5, 10.5, 29.0], "elements": "Si O O O O O Si O O O O O Si Si O Si O O O Si O O O Si O Si Si Si O O Si Si O Si Si Si O O O Si Si O Si O O Si O O O O O Si O Si O O O O Si O Si O Si O O O O O O O O O O O O O O O Hf Hf O O O O O Hf Hf Hf Hf O O O O O O O Hf O Hf Hf O Hf O Hf Hf O O O O O Hf O O O O O O Hf O O O Hf O O Hf Hf O Hf O O Hf O Hf Hf O Hf O O O O O O Hf Hf O O O O Dy O O Ge O O Dy O Dy Ge O Dy O Dy O O Dy", "tags": "110111110011111110000100100001110110001000001000001010101010001011100111111222121221212111212211212222212221112112122112121111122212212211122211111111111111111111111", "positions_angstrom": [[9.56, 2.174, 11.555], [5.31, 9.615, 14.051], [5.498, 1.942, 7.694], [1.224, 7.662, 8.993], [7.993, 2.696, 11.425], [3.773, 7.072, 10.144], [2.408, 6.603, 9.379], [3.22, 8.859, 15.932], [8.62, 5.064, 6.595], [3.021, 6.167, 7.901], [2.798, 0.256, 14.65], [7.18, 1.37, 13.532], [5.319, 7.433, 10.478], [6.754, 1.834, 12.029], [0.491, 5.854, 13.043], [7.88, 1.21, 18.802], [5.261, 8.238, 11.928], [2.45, 4.68, 5.692], [6.457, 4.384, 7.923], [3.416, 8.642, 6.156], [3.221, 0.674, 7.334], [8.282, 6.101, 9.087], [1.993, 8.897, 6.951], [6.089, 3.212, 6.872], [7.2, 6.646, 18.935], [8.752, 9.887, 7.217], [2.376, 6.126, 6.386], [6.188, 8.374, 7.706], [5.011, 3.895, 5.869], [3.891, 1.558, 9.806], [0.38, 6.121, 11.442], [4.708, 1.16, 11.132], [9.232, 0.253, 5.917], [8.025, 6.351, 10.698], [6.332, 5.493, 15.39], [0.744, 7.982, 7.478], [3.233, 3.182, 7.687], [9.786, 8.64, 7.389], [9.337, 5.403, 11.198], [7.53, 5.58, 7.71], [8.826, 3.444, 6.496], [0.48, 1.343, 7.534], [0.002, 1.269, 5.975], [3.533, 9.895, 5.125], [1.563, 5.621, 10.407], [3.462, 3.5, 6.088], [7.404, 2.807, 6.024], [4.726, 8.61, 7.089], [8.807, 0.345, 8.536], [3.287, 2.171, 5.181], [6.349, 1.131, 19.225], [3.953, 1.818, 8.236], [10.337, 3.08, 12.613], [2.821, 0.724, 5.728], [7.307, 4.764, 16.398], [9.991, 2.781, 5.568], [5.234, 2.47, 12.015], [9.069, 2.975, 8.038], [4.311, 9.289, 12.828], [6.768, 6.92, 7.288], [9.789, 1.638, 8.595], [0.836, 6.633, 6.548], [2.176, 9.162, 14.607], [7.237, 9.408, 7.043], [6.273, 0.614, 11.008], [10.249, 1.957, 10.106], [1.195, 7.756, 14.977], [3.229, 7.18, 5.474], [1.272, 0.677, 5.214], [6.954, 5.53, 13.868], [8.138, 2.331, 17.653], [5.976, 8.4, 9.33], [0.294, 7.738, 11.497], [9.042, 5.228, 20.254], [1.516, 2.453, 16.232], [10.102, 5.338, 23.826], [2.045, 5.344, 23.865], [7.613, 3.596, 22.057], [0.317, 6.252, 16.17], [0.897, 0.088, 23.446], [8.835, 1.588, 20.114], [10.139, 3.588, 21.868], [2.046, 8.837, 23.865], [0.779, 9.775, 13.822], [4.846, 5.35, 23.807], [10.306, 10.487, 19.638], [3.477, 8.843, 22.33], [0.624, 3.831, 19.961], [10.278, 8.025, 13.414], [2.76, 2.965, 13.732], [4.848, 1.849, 23.808], [4.789, 4.912, 15.431], [10.139, 7.09, 21.869], [4.888, 7.095, 21.848], [3.538, 0.055, 18.12], [1.734, 7.013, 17.504], [8.73, 5.346, 22.353], [9.6, 1.412, 14.988], [8.729, 1.846, 22.352], [0.897, 7.09, 23.447], [7.615, 7.098, 22.057], [6.138, 0.098, 23.44], [4.846, 8.847, 23.804], [10.003, 2.541, 16.684], [0.898, 3.589, 23.447], [2.359, 0.09, 22.047], [4.887, 3.593, 21.852], [3.888, 1.952, 20.124], [2.1, 5.19, 15.806], [1.037, 5.858, 19.905], [6.139, 3.597, 23.44], [1.119, 1.785, 19.948], [5.682, 4.304, 19.127], [7.286, 5.348, 23.87], [4.224, 7.01, 18.286], [2.361, 3.593, 22.05], [10.102, 8.846, 23.824], [9.771, 7.07, 19.684], [6.067, 8.866, 19.431], [2.048, 1.839, 23.865], [3.624, 8.711, 20.262], [6.139, 7.097, 23.437], [3.709, 5.469, 20.295], [8.932, 8.805, 20.266], [4.841, 10.438, 19.687], [4.407, 0.027, 16.078], [6.341, 6.175, 10.705], [3.478, 1.842, 22.333], [7.289, 1.849, 23.875], [7.611, 0.099, 22.058], [3.205, 3.556, 15.454], [7.286, 8.849, 23.871], [3.477, 5.345, 22.332], [2.307, 1.692, 18.111], [2.358, 7.093, 22.046], [8.729, 8.848, 22.351], [0.854, 8.659, 19.546], [6.106, 9.901, 16.729], [3.829, 0.045, 11.894], [4.886, 0.096, 21.852], [10.106, 1.84, 23.821], [10.137, 0.086, 21.866], [2.368, 7.274, 19.326], [5.463, 6.959, 19.791], [6.107, 7.111, 15.739], [9.547, 0.687, 12.274], [0.448, 0.847, 17.812], [4.0, 2.011, 16.576], [7.415, 8.51, 17.649], [10.2, 3.806, 18.277], [8.608, 10.331, 18.3], [8.683, 0.493, 13.826], [2.6, 3.664, 18.8], [8.145, 7.492, 11.868], [9.138, 4.794, 13.69], [3.03, 8.461, 13.333], [7.75, 4.511, 18.455], [4.186, 3.74, 19.765], [10.015, 4.305, 15.64], [1.203, 1.559, 13.872], [9.536, 6.931, 17.671], [6.883, 7.856, 13.693], [8.557, 9.288, 14.057], [9.283, 6.81, 14.733], [3.607, 6.764, 16.243]]}, "structure_after_r2SCAN": {"cell_angstrom": [10.5, 10.5, 29.0], "elements": "Si O O O O O Si O O O O O Si Si O Si O O O Si O O O Si O Si Si Si O O Si Si O Si Si Si O O O Si Si O Si O O Si O O O O O Si O Si O O O O Si O Si O Si O O O O O O O O O O O O O O O Hf Hf O O O O O Hf Hf Hf Hf O O O O O O O Hf O Hf Hf O Hf O Hf Hf O O O O O Hf O O O O O O Hf O O O Hf O O Hf Hf O Hf O O Hf O Hf Hf O Hf O O O O O O Hf Hf O O O O Dy O O Ge O O Dy O Dy Ge O Dy O Dy O O Dy", "tags": "110111110011111110000100100001110110001000001000001010101010001011100111111222121221212111212211212222212221112112122112121111122212212211122211111111111111111111111", "positions_angstrom": [[9.575, 1.95, 11.542], [5.345, 9.364, 13.95], [5.498, 1.942, 7.694], [1.233, 7.63, 8.99], [8.021, 2.527, 11.477], [3.762, 6.954, 10.154], [2.387, 6.534, 9.372], [3.308, 8.431, 15.733], [8.62, 5.064, 6.595], [3.021, 6.167, 7.901], [2.856, -0.142, 14.512], [7.195, 1.043, 13.463], [5.333, 7.279, 10.408], [6.777, 1.623, 12.001], [0.456, 5.511, 12.93], [7.99, 0.721, 18.58], [5.348, 8.056, 11.857], [2.45, 4.68, 5.692], [6.457, 4.384, 7.923], [3.416, 8.642, 6.156], [3.221, 0.674, 7.334], [8.337, 6.088, 9.046], [1.993, 8.897, 6.951], [6.089, 3.212, 6.872], [7.235, 6.127, 18.648], [8.752, 9.887, 7.217], [2.376, 6.126, 6.386], [6.188, 8.374, 7.706], [5.011, 3.895, 5.869], [3.899, 1.525, 9.805], [0.354, 5.823, 11.343], [4.722, 1.028, 11.096], [9.232, 0.253, 5.917], [8.041, 6.159, 10.655], [6.39, 5.087, 15.15], [0.744, 7.982, 7.478], [3.233, 3.182, 7.687], [9.786, 8.64, 7.389], [9.304, 5.129, 11.092], [7.53, 5.58, 7.71], [8.826, 3.444, 6.496], [0.48, 1.343, 7.534], [0.002, 1.269, 5.975], [3.533, 9.895, 5.125], [1.549, 5.434, 10.274], [3.462, 3.5, 6.088], [7.404, 2.807, 6.024], [4.726, 8.61, 7.089], [8.807, 0.345, 8.536], [3.287, 2.171, 5.181], [6.468, 0.608, 19.022], [3.953, 1.818, 8.236], [10.374, 2.766, 12.641], [2.821, 0.724, 5.728], [7.453, 4.301, 16.025], [9.991, 2.781, 5.568], [5.269, 2.272, 12.053], [9.069, 2.975, 8.038], [4.339, 9.073, 12.719], [6.768, 6.92, 7.288], [9.789, 1.638, 8.595], [0.836, 6.633, 6.548], [2.227, 8.77, 14.446], [7.237, 9.408, 7.043], [6.284, 0.492, 10.894], [10.279, 1.902, 10.097], [1.261, 7.367, 14.798], [3.229, 7.18, 5.474], [1.272, 0.677, 5.214], [6.952, 5.24, 13.616], [8.233, 1.848, 17.437], [5.958, 8.326, 9.32], [0.286, 7.437, 11.415], [9.102, 4.742, 20.028], [1.615, 2.018, 16.021], [10.221, 4.807, 23.591], [2.164, 4.812, 23.63], [7.732, 3.064, 21.822], [0.42, 5.818, 15.978], [1.016, -0.443, 23.211], [8.954, 1.071, 19.89], [10.259, 3.056, 21.634], [2.166, 8.306, 23.63], [0.81, 9.406, 13.692], [4.966, 4.818, 23.572], [10.42, 9.977, 19.402], [3.597, 8.311, 22.096], [0.772, 3.297, 19.764], [10.26, 7.688, 13.318], [2.867, 2.532, 13.564], [4.968, 1.318, 23.574], [4.876, 4.474, 15.235], [10.258, 6.558, 21.634], [5.007, 6.563, 21.613], [3.633, -0.442, 17.922], [1.818, 6.567, 17.303], [8.849, 4.814, 22.118], [9.665, 1.02, 14.838], [8.849, 1.314, 22.118], [1.017, 6.559, 23.212], [7.734, 6.566, 21.822], [6.257, -0.434, 23.206], [4.966, 8.316, 23.57], [10.123, 2.091, 16.516], [1.018, 3.058, 23.213], [2.478, -0.442, 21.812], [5.006, 3.062, 21.617], [3.998, 1.43, 19.893], [2.199, 4.761, 15.596], [1.166, 5.327, 19.689], [6.259, 3.065, 23.205], [1.241, 1.258, 19.732], [5.835, 3.701, 18.843], [7.406, 4.816, 23.635], [4.301, 6.498, 18.064], [2.481, 3.062, 21.815], [10.222, 8.315, 23.59], [9.899, 6.545, 19.485], [6.184, 8.356, 19.212], [2.168, 1.308, 23.63], [3.754, 8.182, 20.032], [6.259, 6.566, 23.202], [3.868, 4.926, 20.059], [9.026, 8.274, 20.016], [4.957, 9.928, 19.459], [4.519, -0.404, 15.897], [6.357, 6.017, 10.597], [3.598, 1.311, 22.098], [7.409, 1.318, 23.64], [7.731, -0.432, 21.824], [3.304, 3.122, 15.283], [7.406, 8.317, 23.636], [3.597, 4.813, 22.098], [2.427, 1.192, 17.894], [2.478, 6.561, 21.811], [8.849, 8.317, 22.116], [0.97, 8.157, 19.347], [6.193, 9.419, 16.566], [3.874, -0.155, 11.795], [5.005, -0.436, 21.617], [10.226, 1.308, 23.586], [10.257, -0.445, 21.631], [2.471, 6.769, 19.118], [5.55, 6.47, 19.557], [6.16, 6.678, 15.592], [9.511, 0.406, 12.114], [0.564, 0.367, 17.582], [4.107, 1.568, 16.407], [7.536, 8.018, 17.462], [10.282, 3.297, 18.132], [8.722, 9.844, 18.072], [8.701, 0.162, 13.688], [2.719, 3.153, 18.586], [8.197, 7.257, 11.845], [9.106, 4.433, 13.648], [3.086, 8.158, 13.132], [7.872, 4.063, 18.144], [4.335, 3.207, 19.515], [10.115, 3.893, 15.521], [1.272, 1.171, 13.745], [9.618, 6.387, 17.494], [6.876, 7.57, 13.61], [8.568, 8.968, 13.96], [9.31, 6.45, 14.655], [3.687, 6.34, 16.026]]}, "notes_on_the_results": {"known_limit": "Where our DFT code holds a lanthanide's 4f shell in the core, it uses pslibrary's PAW files with an added f projector. That projector was set by agreement with VASP, so a repeat in VASP isn't wholly independent. "}, "run_times": ["melt and quench of 2 cells with the learned potential PET-MAD, 64 runs (165 atoms): 2,456 to 5,057 s each on 4 vCPUs (AMD EPYC, Intel Xeon).", "r²SCAN relaxation in our DFT code, 128 runs (165 atoms): 150 to 1,393 s each on 16 vCPUs (AMD EPYC, Intel Xeon).", "HSE06 single point in our DFT code, 3 runs (165 atoms): 461 to 1,679 s each on 16 vCPUs (AMD EPYC, Intel Xeon)."]}